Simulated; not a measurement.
{"material": "amorphous Zn₁O₀.₇₃N₀.₁₈ on 4H-SiC", "family": "amorphous insulators on GaN and silicon carbide", "design": {"channel": "4H-SiC", "host": "Zn", "guest": null, "share": 0.3, "nitrogen": 0.2}, "what": "one periodic stack of amorphous Zn₁O₀.₇₃N₀.₁₈ and 4H-SiC(0001), with two interfaces", "formula": "Zn73C120H24N16O61Si120", "method": "Quenched from the melt with the learned potential PET-MAD, and partly relaxed in r²SCAN with the channel's inner planes held. The barriers use this stack's line-up, HSE06 edges for the channel, and dielectric-dependent PBE0 edges for the vibrating glass. The channel is two mirrored halves, whose backs are capped with hydrogen and face each other across a gap.", "check_against_measurements": {"summary": "Barriers for holes were compared with 18 photoemission values from three groups, mostly of simple oxides on GaN. A change of insulator within one group's values was 0.63 eV off, against 1.03 eV for predicting no change, but among the metal oxides alone it was hardly better than predicting no change. Barriers for electrons failed the same check (1.6 eV off, no better than no change), and oxynitrides, the interface's own dipole and the other properties are unchecked.", "properties": {"barrier for holes": {"bar": "missed, with an error in a change of 0.63 eV, where 0.5 was allowed and predicting no change gives 1.03", "least_change_taken_as_resolved": "0.65 eV"}}, "failed": {"barrier for electrons": "an error in a change of 1.63 eV, against a bar of 0.50 and 1.60 for predicting no change"}}, "known_limit": "Against 12 measured cases on GaN and SiC, ten of this method's conduction edges were within about 0.8 eV, as often high as low. MgO's was about 3 eV too low, and that of an oxide of Al and Ti 1.5 eV too high. So a change in the barrier for electrons between insulators was no better than predicting none.", "caveats": ["By our own rule, a cell is partly crystallised if its cations' strongest Bragg peak is over half a perfect crystal's. Glassy ones have 0.15 to 0.4 of it, and some lie between.", "The hybrid's gaps of these glasses can miss those of real films by about 2 eV either way. Silica's is 9.9 eV against a measured 8.9 (Afanas'ev and Stesmans, 2000), and MgO's barriers on GaN are 2.3 eV for holes and 0.1 for electrons, against a measured 1.2 and 2.8 (Supardan and colleagues, 2019)."], "quench_ps": 15.0, "partly_crystallised": false, "strongest_bragg_peak_of_the_cations": 0.285, "barriers_ev": {"electrons": -2.345, "holes": 1.365}, "r2scan_gap_at_one_k_point_ev": 0.657, "largest_force_left_ev_angstrom": 0.032, "structure_from_learned_potential": {"lattice_angstrom": [[9.228, 5.328, 0.0], [-9.228, 5.328, 0.0], [0.0, 0.0, 48.583]], "sites_fractional": [["Si", 0.0021, 0.4995, 0.563], ["Si", 0.167, 0.8312, 0.5653], ["Si", 0.0041, 0.0026, 0.564], ["Si", 0.1657, 0.3331, 0.5654], ["Si", 0.337, 0.667, 0.5636], ["Si", 0.338, 0.1674, 0.5652], ["Si", 0.5023, 0.5016, 0.5643], ["Si", 0.6708, 0.8375, 0.5645], ["Si", 0.5046, 0.0043, 0.5635], ["Si", 0.6697, 0.3377, 0.5638], ["Si", 0.8345, 0.6688, 0.5644], ["Si", 0.8315, 0.1709, 0.5642], ["C", 0.1699, 0.6671, 0.5512], ["C", 0.3342, 0.999, 0.5516], ["C", 0.1701, 0.1685, 0.5518], ["C", 0.3338, 0.4994, 0.5515], ["C", 0.5035, 0.8352, 0.5514], ["C", 0.502, 0.3355, 0.5512], ["C", 0.6682, 0.6694, 0.5515], ["C", 0.836, 0.0036, 0.5519], ["C", 0.6678, 0.17, 0.5503], ["C", 0.8364, 0.5035, 0.551], ["C", 0.0022, 0.8349, 0.5514], ["C", 0.0006, 0.3327, 0.5509], ["Si", 0.1673, 0.667, 0.5124], ["Si", 0.3331, 0.9998, 0.5127], ["Si", 0.1674, 0.1671, 0.5128], ["Si", 0.333, 0.4994, 0.5125], ["Si", 0.5005, 0.8335, 0.5124], ["Si", 0.5, 0.3335, 0.5125], ["Si", 0.6668, 0.6671, 0.5125], ["Si", 0.8338, 0.0006, 0.5126], ["Si", 0.6668, 0.1673, 0.512], ["Si", 0.8337, 0.5007, 0.5123], ["Si", 0.0007, 0.8337, 0.5126], ["Si", 0.0001, 0.3329, 0.5123], ["C", 0.1667, 0.5, 0.4994], ["C", 0.3333, 0.8333, 0.4994], ["C", 0.1667, 1.0, 0.4994], ["C", 0.3333, 0.3333, 0.4994], ["C", 0.5, 0.6667, 0.4994], ["C", 0.5, 0.1667, 0.4994], ["C", 0.6667, 0.5, 0.4994], ["C", 0.8333, 0.8333, 0.4994], ["C", 0.6667, 1.0, 0.4994], ["C", 0.8333, 0.3333, 0.4994], ["C", 0.0, 0.6667, 0.4994], ["C", 0.0, 0.1667, 0.4994], ["Si", 0.1667, 0.5, 0.4604], ["Si", 0.3333, 0.8333, 0.4604], ["Si", 0.1667, 1.0, 0.4604], ["Si", 0.3333, 0.3333, 0.4604], ["Si", 0.5, 0.6667, 0.4604], ["Si", 0.5, 0.1667, 0.4604], ["Si", 0.6667, 0.5, 0.4604], ["Si", 0.8333, 0.8333, 0.4604], ["Si", 0.6667, 1.0, 0.4604], ["Si", 0.8333, 0.3333, 0.4604], ["Si", 0.0, 0.6667, 0.4604], ["Si", 0.0, 0.1667, 0.4604], ["C", 0.1667, 0.6667, 0.4474], ["C", 0.3333, 0.0, 0.4474], ["C", 0.1667, 0.1667, 0.4474], ["C", 0.3333, 0.5, 0.4474], ["C", 0.5, 0.8333, 0.4474], ["C", 0.5, 0.3333, 0.4474], ["C", 0.6667, 0.6667, 0.4474], ["C", 0.8333, 0.0, 0.4474], ["C", 0.6667, 0.1667, 0.4474], ["C", 0.8333, 0.5, 0.4474], ["C", 0.0, 0.8333, 0.4474], ["C", 0.0, 0.3333, 0.4474], ["Si", 0.1667, 0.6667, 0.4086], ["Si", 0.3333, 0.0, 0.4086], ["Si", 0.1667, 0.1667, 0.4086], ["Si", 0.3333, 0.5, 0.4086], ["Si", 0.5, 0.8333, 0.4086], ["Si", 0.5, 0.3333, 0.4086], ["Si", 0.6667, 0.6667, 0.4086], ["Si", 0.8333, 0.0, 0.4086], ["Si", 0.6667, 0.1667, 0.4086], ["Si", 0.8333, 0.5, 0.4086], ["Si", 0.0, 0.8333, 0.4086], ["Si", 0.0, 0.3333, 0.4086], ["C", 1.0, 0.5, 0.3957], ["C", 0.1667, 0.8333, 0.3957], ["C", 0.0, 0.0, 0.3957], ["C", 0.1667, 0.3333, 0.3957], ["C", 0.3333, 0.6667, 0.3957], ["C", 0.3333, 0.1667, 0.3957], ["C", 0.5, 0.5, 0.3957], ["C", 0.6667, 0.8333, 0.3957], ["C", 0.5, 1.0, 0.3957], ["C", 0.6667, 0.3333, 0.3957], ["C", 0.8333, 0.6667, 0.3957], ["C", 0.8333, 0.1667, 0.3957], ["Si", 1.0, 0.5, 0.3568], ["Si", 0.1667, 0.8333, 0.3568], ["Si", 0.0, 0.0, 0.3568], ["Si", 0.1667, 0.3333, 0.3568], ["Si", 0.3333, 0.6667, 0.3568], ["Si", 0.3333, 0.1667, 0.3568], ["Si", 0.5, 0.5, 0.3568], ["Si", 0.6667, 0.8333, 0.3568], ["Si", 0.5, 1.0, 0.3568], ["Si", 0.6667, 0.3333, 0.3568], ["Si", 0.8333, 0.6667, 0.3568], ["Si", 0.8333, 0.1667, 0.3568], ["C", 0.1667, 0.6667, 0.3438], ["C", 0.3333, 0.0, 0.3438], ["C", 0.1667, 0.1667, 0.3438], ["C", 0.3333, 0.5, 0.3438], ["C", 0.5, 0.8333, 0.3438], ["C", 0.5, 0.3333, 0.3438], ["C", 0.6667, 0.6667, 0.3438], ["C", 0.8333, 0.0, 0.3438], ["C", 0.6667, 0.1667, 0.3438], ["C", 0.8333, 0.5, 0.3438], ["C", 0.0, 0.8333, 0.3438], ["C", 0.0, 0.3333, 0.3438], ["H", 0.1667, 0.6667, 0.3218], ["H", 0.3333, 0.0, 0.3218], ["H", 0.1667, 0.1667, 0.3218], ["H", 0.3333, 0.5, 0.3218], ["H", 0.5, 0.8333, 0.3218], ["H", 0.5, 0.3333, 0.3218], ["H", 0.6667, 0.6667, 0.3218], ["H", 0.8333, 0.0, 0.3218], ["H", 0.6667, 0.1667, 0.3218], ["H", 0.8333, 0.5, 0.3218], ["H", 0.0, 0.8333, 0.3218], ["H", 0.0, 0.3333, 0.3218], ["Si", 0.0013, 0.5028, 0.0003], ["Si", 0.1675, 0.837, 0.9994], ["Si", 0.0007, 0.0008, 0.001], ["Si", 0.1647, 0.3349, 0.9994], ["Si", 0.336, 0.6706, 0.9997], ["Si", 0.3342, 0.1668, 0.0009], ["Si", 0.4942, 0.4982, 0.9986], ["Si", 0.6678, 0.8321, 0.0002], ["Si", 0.5004, 0.0021, 0.9999], ["Si", 0.6698, 0.3353, 0.0014], ["Si", 0.8314, 0.6692, 0.9993], ["Si", 0.8317, 0.1679, 0.9986], ["C", 0.1681, 0.669, 0.0125], ["C", 0.3335, 0.001, 0.0135], ["C", 0.1673, 0.1698, 0.0127], ["C", 0.3306, 0.5005, 0.0123], ["C", 0.5016, 0.8348, 0.0128], ["C", 0.5009, 0.3351, 0.0128], ["C", 0.6629, 0.6639, 0.0127], ["C", 0.8334, 0.0016, 0.0126], ["C", 0.6677, 0.1681, 0.0133], ["C", 0.8355, 0.5035, 0.013], ["C", 0.9992, 0.834, 0.013], ["C", 0.9992, 0.3343, 0.0123], ["Si", 0.1671, 0.6672, 0.0516], ["Si", 0.3333, 0.0, 0.0519], ["Si", 0.1668, 0.1674, 0.0518], ["Si", 0.3329, 0.5001, 0.0515], ["Si", 0.5002, 0.8334, 0.0516], ["Si", 0.5003, 0.3339, 0.0517], ["Si", 0.6658, 0.6659, 0.0515], ["Si", 0.8331, 0.0003, 0.0516], ["Si", 0.6669, 0.1667, 0.0518], ["Si", 0.8339, 0.5009, 0.0518], ["Si", 0.9997, 0.8332, 0.0517], ["Si", 0.9998, 0.3333, 0.0515], ["C", 0.1667, 0.5, 0.0647], ["C", 0.3333, 0.8333, 0.0647], ["C", 0.1667, 1.0, 0.0647], ["C", 0.3333, 0.3333, 0.0647], ["C", 0.5, 0.6667, 0.0647], ["C", 0.5, 0.1667, 0.0647], ["C", 0.6667, 0.5, 0.0647], ["C", 0.8333, 0.8333, 0.0647], ["C", 0.6667, 1.0, 0.0647], ["C", 0.8333, 0.3333, 0.0647], ["C", 0.0, 0.6667, 0.0647], ["C", 0.0, 0.1667, 0.0647], ["Si", 0.1667, 0.5, 0.1037], ["Si", 0.3333, 0.8333, 0.1037], ["Si", 0.1667, 1.0, 0.1037], ["Si", 0.3333, 0.3333, 0.1037], ["Si", 0.5, 0.6667, 0.1037], ["Si", 0.5, 0.1667, 0.1037], ["Si", 0.6667, 0.5, 0.1037], ["Si", 0.8333, 0.8333, 0.1037], ["Si", 0.6667, 1.0, 0.1037], ["Si", 0.8333, 0.3333, 0.1037], ["Si", 0.0, 0.6667, 0.1037], ["Si", 0.0, 0.1667, 0.1037], ["C", 0.1667, 0.6667, 0.1166], ["C", 0.3333, 0.0, 0.1166], ["C", 0.1667, 0.1667, 0.1166], ["C", 0.3333, 0.5, 0.1166], ["C", 0.5, 0.8333, 0.1166], ["C", 0.5, 0.3333, 0.1166], ["C", 0.6667, 0.6667, 0.1166], ["C", 0.8333, 0.0, 0.1166], ["C", 0.6667, 0.1667, 0.1166], ["C", 0.8333, 0.5, 0.1166], ["C", 0.0, 0.8333, 0.1166], ["C", 0.0, 0.3333, 0.1166], ["Si", 0.1667, 0.6667, 0.1555], ["Si", 0.3333, 0.0, 0.1555], ["Si", 0.1667, 0.1667, 0.1555], ["Si", 0.3333, 0.5, 0.1555], ["Si", 0.5, 0.8333, 0.1555], ["Si", 0.5, 0.3333, 0.1555], ["Si", 0.6667, 0.6667, 0.1555], ["Si", 0.8333, 0.0, 0.1555], ["Si", 0.6667, 0.1667, 0.1555], ["Si", 0.8333, 0.5, 0.1555], ["Si", 0.0, 0.8333, 0.1555], ["Si", 0.0, 0.3333, 0.1555], ["C", 1.0, 0.5, 0.1683], ["C", 0.1667, 0.8333, 0.1683], ["C", 0.0, 0.0, 0.1683], ["C", 0.1667, 0.3333, 0.1683], ["C", 0.3333, 0.6667, 0.1683], ["C", 0.3333, 0.1667, 0.1683], ["C", 0.5, 0.5, 0.1683], ["C", 0.6667, 0.8333, 0.1683], ["C", 0.5, 1.0, 0.1683], ["C", 0.6667, 0.3333, 0.1683], ["C", 0.8333, 0.6667, 0.1683], ["C", 0.8333, 0.1667, 0.1683], ["Si", 1.0, 0.5, 0.2073], ["Si", 0.1667, 0.8333, 0.2073], ["Si", 0.0, 0.0, 0.2073], ["Si", 0.1667, 0.3333, 0.2073], ["Si", 0.3333, 0.6667, 0.2073], ["Si", 0.3333, 0.1667, 0.2073], ["Si", 0.5, 0.5, 0.2073], ["Si", 0.6667, 0.8333, 0.2073], ["Si", 0.5, 1.0, 0.2073], ["Si", 0.6667, 0.3333, 0.2073], ["Si", 0.8333, 0.6667, 0.2073], ["Si", 0.8333, 0.1667, 0.2073], ["C", 0.1667, 0.6667, 0.2203], ["C", 0.3333, 0.0, 0.2203], ["C", 0.1667, 0.1667, 0.2203], ["C", 0.3333, 0.5, 0.2203], ["C", 0.5, 0.8333, 0.2203], ["C", 0.5, 0.3333, 0.2203], ["C", 0.6667, 0.6667, 0.2203], ["C", 0.8333, 0.0, 0.2203], ["C", 0.6667, 0.1667, 0.2203], ["C", 0.8333, 0.5, 0.2203], ["C", 0.0, 0.8333, 0.2203], ["C", 0.0, 0.3333, 0.2203], ["H", 0.1667, 0.6667, 0.2423], ["H", 0.3333, 0.0, 0.2423], ["H", 0.1667, 0.1667, 0.2423], ["H", 0.3333, 0.5, 0.2423], ["H", 0.5, 0.8333, 0.2423], ["H", 0.5, 0.3333, 0.2423], ["H", 0.6667, 0.6667, 0.2423], ["H", 0.8333, 0.0, 0.2423], ["H", 0.6667, 0.1667, 0.2423], ["H", 0.8333, 0.5, 0.2423], ["H", 0.0, 0.8333, 0.2423], ["H", 0.0, 0.3333, 0.2423], ["N", 0.5332, 0.2393, 0.912], ["N", 0.0277, 0.7116, 0.7028], ["O", 0.9947, 0.8041, 0.9161], ["N", 0.3441, 0.8491, 0.829], ["O", 0.5601, 0.8407, 0.9182], ["O", 0.74, 0.8055, 0.8678], ["O", 0.3821, 0.8067, 0.6997], ["O", 0.6786, 0.3413, 0.9671], ["Zn", 0.9828, 0.1518, 0.9465], ["O", 0.835, 0.6747, 0.598], ["Zn", 0.141, 0.7801, 0.8343], ["Zn", 0.1777, 0.5183, 0.9453], ["O", 0.887, 0.0067, 0.9162], ["Zn", 0.9932, 0.5066, 0.8028], ["Zn", 0.4792, 0.8986, 0.7346], ["Zn", 0.5442, 0.4085, 0.9], ["O", 0.3347, 0.1669, 0.9671], ["O", 0.2325, 0.9882, 0.6559], ["Zn", 0.6671, 0.0279, 0.6299], ["Zn", 0.1499, 0.2968, 0.7266], ["Zn", 0.5389, 0.4757, 0.6654], ["N", 0.8298, 0.1695, 0.9631], ["Zn", 0.1978, 0.1064, 0.8355], ["O", 0.858, 0.085, 0.6466], ["Zn", 0.8415, 0.3355, 0.9446], ["O", 0.0484, 0.2674, 0.8706], ["Zn", 0.1949, 0.372, 0.6686], ["O", 0.3148, 0.9013, 0.9051], ["Zn", 0.7164, 0.9401, 0.8917], ["O", 0.5721, 0.3013, 0.7484], ["O", 0.3569, 0.3373, 0.6549], ["Zn", 0.7575, 0.2382, 0.8066], ["Zn", 0.9914, 0.657, 0.6171], ["Zn", 0.3321, 0.3301, 0.6142], ["Zn", 0.336, 0.8597, 0.9468], ["Zn", 0.4358, 0.9847, 0.7968], ["O", 0.3412, 0.6746, 0.9654], ["O", 0.3638, 0.1364, 0.8561], ["Zn", 0.508, 0.1683, 0.9485], ["Zn", 0.3965, 0.9635, 0.6735], ["N", 0.1668, 0.8392, 0.9645], ["O", 0.005, 0.0043, 0.5985], ["O", 0.869, 0.3796, 0.9054], ["Zn", 0.1158, 0.7293, 0.8988], ["O", 0.2245, 0.5444, 0.6556], ["O", 0.1396, 0.4773, 0.7288], ["Zn", 0.8823, 0.7535, 0.7833], ["Zn", 0.2785, 0.3966, 0.8185], ["O", 0.6435, 0.1935, 0.6475], ["O", 0.5144, 0.0097, 0.5972], ["Zn", 0.9254, 0.7784, 0.7263], ["N", 0.1989, 0.2064, 0.8029], ["N", 0.1859, 0.5941, 0.9085], ["Zn", 0.9355, 0.3931, 0.7383], ["Zn", 0.7138, 0.4482, 0.7766], ["Zn", 0.3767, 0.7473, 0.9015], ["O", 0.0068, 0.0051, 0.967], ["O", 0.663, 0.071, 0.719], ["Zn", 0.9887, 0.1746, 0.6167], ["O", 0.0321, 0.8975, 0.7583], ["Zn", 0.6875, 0.462, 0.7233], ["Zn", 0.3182, 0.6634, 0.8225], ["O", 0.0338, 0.7109, 0.7994], ["N", 0.1724, 0.4881, 0.8004], ["Zn", 0.8724, 0.2073, 0.8512], ["Zn", 0.9179, 0.8102, 0.8805], ["O", 0.5619, 0.6697, 0.6563], ["N", 0.8265, 0.6696, 0.964], ["Zn", 0.6748, 0.1893, 0.7525], ["O", 0.8231, 0.1773, 0.5979], ["O", 0.3413, 0.0505, 0.7707], ["N", 0.3447, 0.1681, 0.6004], ["O", 0.9126, 0.8492, 0.6546], ["N", 0.7536, 0.7998, 0.8029], ["Zn", 0.6575, 0.5023, 0.9522], ["O", 0.9115, 0.5151, 0.645], ["Zn", 0.0682, 0.8314, 0.6724], ["Zn", 0.1623, 0.9934, 0.9439], ["Zn", 0.5137, 0.1834, 0.6176], ["Zn", 0.3472, 0.0965, 0.8956], ["Zn", 0.3407, 0.8433, 0.615], ["Zn", 0.1767, 0.8454, 0.7698], ["O", 0.0028, 0.4954, 0.5967], ["O", 0.854, 0.1137, 0.8141], ["O", 0.6739, 0.3419, 0.597], ["Zn", 0.8159, 0.3455, 0.6228], ["Zn", 0.6827, 0.2217, 0.8953], ["N", 0.5033, 0.0057, 0.9652], ["Zn", 0.8539, 0.919, 0.8342], ["O", 0.4389, 0.1356, 0.6959], ["Zn", 0.0295, 0.2545, 0.7926], ["N", 0.4796, 0.4894, 0.963], ["O", 0.5007, 0.5059, 0.5981], ["O", 0.977, 0.1715, 0.7524], ["O", 0.807, 0.3723, 0.7078], ["Zn", 0.3875, 0.2625, 0.7806], ["O", 0.4337, 0.5714, 0.835], ["O", 0.8426, 0.8987, 0.7076], ["O", 0.0038, 0.5038, 0.9657], ["O", 0.8806, 0.3888, 0.8367], ["Zn", 0.3246, 0.3195, 0.9442], ["Zn", 0.8375, 0.5016, 0.8612], ["Zn", 0.7107, 0.9379, 0.7889], ["O", 0.3455, 0.6695, 0.5981], ["O", 0.5005, 0.555, 0.9045], ["Zn", 0.3876, 0.1452, 0.7333], ["Zn", 0.0591, 0.1176, 0.8905], ["Zn", 0.1854, 0.6886, 0.7144], ["Zn", 0.4074, 0.7063, 0.6686], ["O", 0.5684, 0.1569, 0.8203], ["Zn", 0.7403, 0.7503, 0.6789], ["N", 0.8435, 0.3637, 0.7746], ["Zn", 0.9969, 0.679, 0.9491], ["Zn", 0.5653, 0.6178, 0.8674], ["Zn", 0.6609, 0.2004, 0.6878], ["O", 0.6791, 0.079, 0.8707], ["Zn", 0.8223, 0.0404, 0.7282], ["O", 0.1238, 0.2004, 0.6894], ["O", 0.2794, 0.2446, 0.7437], ["O", 0.6766, 0.8428, 0.599], ["Zn", 0.1835, 0.9986, 0.6164], ["Zn", 0.8412, 0.8381, 0.6178], ["Zn", 0.2199, 0.5692, 0.7648], ["O", 0.0036, 0.6953, 0.8638], ["O", 0.0272, 0.9905, 0.8571], ["N", 0.1623, 0.8206, 0.6008], ["O", 0.7836, 0.617, 0.7515], ["Zn", 0.5185, 0.6728, 0.6173], ["O", 0.5547, 0.4187, 0.8018], ["O", 0.6962, 0.5518, 0.6886], ["O", 0.2839, 0.7627, 0.7524], ["Zn", 0.8945, 0.5384, 0.6822], ["O", 0.4673, 0.8814, 0.6457], ["Zn", 0.6603, 0.9911, 0.9488], ["Zn", 0.5978, 0.6129, 0.8101], ["Zn", 0.5158, 0.6622, 0.9412], ["Zn", 0.1664, 0.5032, 0.6175], ["Zn", 0.2889, 0.1633, 0.6775], ["Zn", 0.5316, 0.3035, 0.837], ["Zn", 0.1149, 0.0952, 0.7666], ["Zn", 0.4866, 0.0111, 0.8513], ["O", 0.6744, 0.8297, 0.9663], ["Zn", 0.8525, 0.8402, 0.9428], ["O", 0.5873, 0.9883, 0.7711], ["N", 0.1609, 0.3331, 0.601], ["O", 0.1597, 0.3359, 0.9642], ["O", 0.2119, 0.1561, 0.9175], ["Zn", 0.0636, 0.42, 0.8911], ["O", 0.6418, 0.4682, 0.8622], ["Zn", 0.9434, 0.0328, 0.6748]]}, "structure_after_r2scan": {"lattice_angstrom": [[9.228, 5.328, 0.0], [-9.228, 5.328, 0.0], [0.0, 0.0, 48.583]], "sites_fractional": [["Si", 0.0001, 0.4974, 0.5629], ["Si", 0.1651, 0.8287, 0.565], ["Si", 0.0021, 0.0004, 0.564], ["Si", 0.1638, 0.331, 0.5653], ["Si", 0.3353, 0.6652, 0.5634], ["Si", 0.3366, 0.1652, 0.5651], ["Si", 0.5009, 0.4995, 0.5643], ["Si", 0.6691, 0.8358, 0.5644], ["Si", 0.5033, 0.0023, 0.5634], ["Si", 0.6682, 0.3359, 0.5637], ["Si", 0.8326, 0.6665, 0.5642], ["Si", 0.8301, 0.169, 0.564], ["C", 0.1682, 0.665, 0.5511], ["C", 0.333, 0.9972, 0.5516], ["C", 0.1686, 0.1665, 0.5519], ["C", 0.3326, 0.4978, 0.5515], ["C", 0.502, 0.8336, 0.5515], ["C", 0.5006, 0.3337, 0.5513], ["C", 0.6666, 0.6677, 0.5516], ["C", 0.8347, 0.002, 0.5519], ["C", 0.6665, 0.1683, 0.5504], ["C", 0.8349, 0.5017, 0.551], ["C", 0.0004, 0.8331, 0.5515], ["C", 0.9991, 0.3312, 0.5509], ["Si", 0.1671, 0.6666, 0.5123], ["Si", 0.3329, 0.9994, 0.5126], ["Si", 0.1672, 0.1668, 0.5127], ["Si", 0.3327, 0.4991, 0.5125], ["Si", 0.5004, 0.8332, 0.5123], ["Si", 0.4998, 0.3332, 0.5125], ["Si", 0.6665, 0.6668, 0.5125], ["Si", 0.8336, 0.0004, 0.5125], ["Si", 0.6666, 0.1671, 0.512], ["Si", 0.8335, 0.5004, 0.5122], ["Si", 0.0004, 0.8334, 0.5125], ["Si", 0.9999, 0.3326, 0.5122], ["C", 0.1667, 0.5, 0.4994], ["C", 0.3333, 0.8333, 0.4994], ["C", 0.1667, 1.0, 0.4994], ["C", 0.3333, 0.3333, 0.4994], ["C", 0.5, 0.6667, 0.4994], ["C", 0.5, 0.1667, 0.4994], ["C", 0.6667, 0.5, 0.4994], ["C", 0.8333, 0.8333, 0.4994], ["C", 0.6667, 1.0, 0.4994], ["C", 0.8333, 0.3333, 0.4994], ["C", 0.0, 0.6667, 0.4994], ["C", 0.0, 0.1667, 0.4994], ["Si", 0.1667, 0.5, 0.4604], ["Si", 0.3333, 0.8333, 0.4604], ["Si", 0.1667, 1.0, 0.4604], ["Si", 0.3333, 0.3333, 0.4604], ["Si", 0.5, 0.6667, 0.4604], ["Si", 0.5, 0.1667, 0.4604], ["Si", 0.6667, 0.5, 0.4604], ["Si", 0.8333, 0.8333, 0.4604], ["Si", 0.6667, 1.0, 0.4604], ["Si", 0.8333, 0.3333, 0.4604], ["Si", 0.0, 0.6667, 0.4604], ["Si", 0.0, 0.1667, 0.4604], ["C", 0.1667, 0.6667, 0.4474], ["C", 0.3333, 0.0, 0.4474], ["C", 0.1667, 0.1667, 0.4474], ["C", 0.3333, 0.5, 0.4474], ["C", 0.5, 0.8333, 0.4474], ["C", 0.5, 0.3333, 0.4474], ["C", 0.6667, 0.6667, 0.4474], ["C", 0.8333, 0.0, 0.4474], ["C", 0.6667, 0.1667, 0.4474], ["C", 0.8333, 0.5, 0.4474], ["C", 0.0, 0.8333, 0.4474], ["C", 0.0, 0.3333, 0.4474], ["Si", 0.1667, 0.6667, 0.4086], ["Si", 0.3333, 0.0, 0.4086], ["Si", 0.1667, 0.1667, 0.4086], ["Si", 0.3333, 0.5, 0.4086], ["Si", 0.5, 0.8333, 0.4086], ["Si", 0.5, 0.3333, 0.4086], ["Si", 0.6667, 0.6667, 0.4086], ["Si", 0.8333, 0.0, 0.4086], ["Si", 0.6667, 0.1667, 0.4086], ["Si", 0.8333, 0.5, 0.4086], ["Si", 0.0, 0.8333, 0.4086], ["Si", 0.0, 0.3333, 0.4086], ["C", 1.0, 0.5, 0.3957], ["C", 0.1667, 0.8333, 0.3957], ["C", 0.0, 0.0, 0.3957], ["C", 0.1667, 0.3333, 0.3957], ["C", 0.3333, 0.6667, 0.3957], ["C", 0.3333, 0.1667, 0.3957], ["C", 0.5, 0.5, 0.3957], ["C", 0.6667, 0.8333, 0.3957], ["C", 0.5, 1.0, 0.3957], ["C", 0.6667, 0.3333, 0.3957], ["C", 0.8333, 0.6667, 0.3957], ["C", 0.8333, 0.1667, 0.3957], ["Si", 1.0, 0.5, 0.3568], ["Si", 0.1667, 0.8333, 0.3568], ["Si", 0.0, 0.0, 0.3568], ["Si", 0.1667, 0.3333, 0.3568], ["Si", 0.3333, 0.6667, 0.3568], ["Si", 0.3333, 0.1667, 0.3568], ["Si", 0.5, 0.5, 0.3568], ["Si", 0.6667, 0.8333, 0.3568], ["Si", 0.5, 1.0, 0.3568], ["Si", 0.6667, 0.3333, 0.3568], ["Si", 0.8333, 0.6667, 0.3568], ["Si", 0.8333, 0.1667, 0.3568], ["C", 0.1667, 0.6667, 0.3438], ["C", 0.3333, 0.0, 0.3438], ["C", 0.1667, 0.1667, 0.3438], ["C", 0.3333, 0.5, 0.3438], ["C", 0.5, 0.8333, 0.3438], ["C", 0.5, 0.3333, 0.3438], ["C", 0.6667, 0.6667, 0.3438], ["C", 0.8333, 0.0, 0.3438], ["C", 0.6667, 0.1667, 0.3438], ["C", 0.8333, 0.5, 0.3438], ["C", 0.0, 0.8333, 0.3438], ["C", 0.0, 0.3333, 0.3438], ["H", 0.1667, 0.6667, 0.3218], ["H", 0.3333, 0.0, 0.3218], ["H", 0.1667, 0.1667, 0.3218], ["H", 0.3333, 0.5, 0.3218], ["H", 0.5, 0.8333, 0.3218], ["H", 0.5, 0.3333, 0.3218], ["H", 0.6667, 0.6667, 0.3218], ["H", 0.8333, 0.0, 0.3218], ["H", 0.6667, 0.1667, 0.3218], ["H", 0.8333, 0.5, 0.3218], ["H", 0.0, 0.8333, 0.3218], ["H", 0.0, 0.3333, 0.3218], ["Si", 0.9997, 0.501, 0.0002], ["Si", 0.1665, 0.8353, 0.9995], ["Si", 0.9998, 0.9995, 0.001], ["Si", 0.1637, 0.3331, 0.9995], ["Si", 0.3347, 0.6687, 0.9997], ["Si", 0.3333, 0.1654, 0.0011], ["Si", 0.4931, 0.4967, 0.9987], ["Si", 0.6668, 0.8309, 0.0003], ["Si", 0.499, 1.0, 1.0], ["Si", 0.6684, 0.3338, 0.0013], ["Si", 0.8299, 0.6676, 0.9994], ["Si", 0.8303, 0.1671, 0.9984], ["C", 0.1669, 0.6673, 0.0124], ["C", 0.3325, 0.9996, 0.0135], ["C", 0.1664, 0.1683, 0.0127], ["C", 0.3295, 0.4991, 0.0123], ["C", 0.5007, 0.8331, 0.0128], ["C", 0.5, 0.3339, 0.0128], ["C", 0.6621, 0.6631, 0.0127], ["C", 0.8327, 0.0009, 0.0124], ["C", 0.6664, 0.1668, 0.0131], ["C", 0.8343, 0.502, 0.0128], ["C", 0.9983, 0.8328, 0.013], ["C", 0.9981, 0.333, 0.0121], ["Si", 0.1668, 0.6668, 0.0515], ["Si", 0.3332, 0.9997, 0.0519], ["Si", 0.1666, 0.1672, 0.0518], ["Si", 0.3327, 0.4998, 0.0515], ["Si", 0.5, 0.8331, 0.0517], ["Si", 0.5002, 0.3336, 0.0518], ["Si", 0.6655, 0.6657, 0.0516], ["Si", 0.8329, 0.0003, 0.0515], ["Si", 0.6667, 0.1665, 0.0518], ["Si", 0.8338, 0.5007, 0.0518], ["Si", 0.9995, 0.8329, 0.0517], ["Si", 0.9995, 0.3331, 0.0515], ["C", 0.1667, 0.5, 0.0647], ["C", 0.3333, 0.8333, 0.0647], ["C", 0.1667, 1.0, 0.0647], ["C", 0.3333, 0.3333, 0.0647], ["C", 0.5, 0.6667, 0.0647], ["C", 0.5, 0.1667, 0.0647], ["C", 0.6667, 0.5, 0.0647], ["C", 0.8333, 0.8333, 0.0647], ["C", 0.6667, 1.0, 0.0647], ["C", 0.8333, 0.3333, 0.0647], ["C", 0.0, 0.6667, 0.0647], ["C", 0.0, 0.1667, 0.0647], ["Si", 0.1667, 0.5, 0.1037], ["Si", 0.3333, 0.8333, 0.1037], ["Si", 0.1667, 1.0, 0.1037], ["Si", 0.3333, 0.3333, 0.1037], ["Si", 0.5, 0.6667, 0.1037], ["Si", 0.5, 0.1667, 0.1037], ["Si", 0.6667, 0.5, 0.1037], ["Si", 0.8333, 0.8333, 0.1037], ["Si", 0.6667, 1.0, 0.1037], ["Si", 0.8333, 0.3333, 0.1037], ["Si", 0.0, 0.6667, 0.1037], ["Si", 0.0, 0.1667, 0.1037], ["C", 0.1667, 0.6667, 0.1166], ["C", 0.3333, 0.0, 0.1166], ["C", 0.1667, 0.1667, 0.1166], ["C", 0.3333, 0.5, 0.1166], ["C", 0.5, 0.8333, 0.1166], ["C", 0.5, 0.3333, 0.1166], ["C", 0.6667, 0.6667, 0.1166], ["C", 0.8333, 0.0, 0.1166], ["C", 0.6667, 0.1667, 0.1166], ["C", 0.8333, 0.5, 0.1166], ["C", 0.0, 0.8333, 0.1166], ["C", 0.0, 0.3333, 0.1166], ["Si", 0.1667, 0.6667, 0.1555], ["Si", 0.3333, 0.0, 0.1555], ["Si", 0.1667, 0.1667, 0.1555], ["Si", 0.3333, 0.5, 0.1555], ["Si", 0.5, 0.8333, 0.1555], ["Si", 0.5, 0.3333, 0.1555], ["Si", 0.6667, 0.6667, 0.1555], ["Si", 0.8333, 0.0, 0.1555], ["Si", 0.6667, 0.1667, 0.1555], ["Si", 0.8333, 0.5, 0.1555], ["Si", 0.0, 0.8333, 0.1555], ["Si", 0.0, 0.3333, 0.1555], ["C", 1.0, 0.5, 0.1683], ["C", 0.1667, 0.8333, 0.1683], ["C", 0.0, 0.0, 0.1683], ["C", 0.1667, 0.3333, 0.1683], ["C", 0.3333, 0.6667, 0.1683], ["C", 0.3333, 0.1667, 0.1683], ["C", 0.5, 0.5, 0.1683], ["C", 0.6667, 0.8333, 0.1683], ["C", 0.5, 1.0, 0.1683], ["C", 0.6667, 0.3333, 0.1683], ["C", 0.8333, 0.6667, 0.1683], ["C", 0.8333, 0.1667, 0.1683], ["Si", 1.0, 0.5, 0.2073], ["Si", 0.1667, 0.8333, 0.2073], ["Si", 0.0, 0.0, 0.2073], ["Si", 0.1667, 0.3333, 0.2073], ["Si", 0.3333, 0.6667, 0.2073], ["Si", 0.3333, 0.1667, 0.2073], ["Si", 0.5, 0.5, 0.2073], ["Si", 0.6667, 0.8333, 0.2073], ["Si", 0.5, 1.0, 0.2073], ["Si", 0.6667, 0.3333, 0.2073], ["Si", 0.8333, 0.6667, 0.2073], ["Si", 0.8333, 0.1667, 0.2073], ["C", 0.1667, 0.6667, 0.2203], ["C", 0.3333, 0.0, 0.2203], ["C", 0.1667, 0.1667, 0.2203], ["C", 0.3333, 0.5, 0.2203], ["C", 0.5, 0.8333, 0.2203], ["C", 0.5, 0.3333, 0.2203], ["C", 0.6667, 0.6667, 0.2203], ["C", 0.8333, 0.0, 0.2203], ["C", 0.6667, 0.1667, 0.2203], ["C", 0.8333, 0.5, 0.2203], ["C", 0.0, 0.8333, 0.2203], ["C", 0.0, 0.3333, 0.2203], ["H", 0.1667, 0.6667, 0.2423], ["H", 0.3333, 0.0, 0.2423], ["H", 0.1667, 0.1667, 0.2423], ["H", 0.3333, 0.5, 0.2423], ["H", 0.5, 0.8333, 0.2423], ["H", 0.5, 0.3333, 0.2423], ["H", 0.6667, 0.6667, 0.2423], ["H", 0.8333, 0.0, 0.2423], ["H", 0.6667, 0.1667, 0.2423], ["H", 0.8333, 0.5, 0.2423], ["H", 0.0, 0.8333, 0.2423], ["H", 0.0, 0.3333, 0.2423], ["N", 0.5309, 0.2316, 0.9122], ["N", 0.0198, 0.6954, 0.7028], ["O", 0.9913, 0.7963, 0.9155], ["N", 0.3371, 0.8323, 0.8286], ["O", 0.5579, 0.8335, 0.918], ["O", 0.7392, 0.7967, 0.8674], ["O", 0.3741, 0.7929, 0.6996], ["O", 0.6761, 0.3387, 0.9668], ["Zn", 0.979, 0.1481, 0.9467], ["O", 0.8314, 0.6701, 0.5979], ["Zn", 0.1328, 0.7584, 0.8344], ["Zn", 0.1742, 0.5125, 0.946], ["O", 0.8844, 0.0007, 0.9162], ["Zn", 0.9878, 0.4854, 0.8036], ["Zn", 0.4722, 0.8819, 0.7342], ["Zn", 0.5432, 0.402, 0.9007], ["O", 0.3335, 0.1644, 0.9672], ["O", 0.2225, 0.9734, 0.656], ["Zn", 0.6646, 0.0224, 0.6284], ["Zn", 0.1385, 0.2747, 0.7266], ["Zn", 0.5306, 0.4663, 0.6646], ["N", 0.8271, 0.1687, 0.9625], ["Zn", 0.2005, 0.0915, 0.8357], ["O", 0.8538, 0.0778, 0.6465], ["Zn", 0.8378, 0.3353, 0.944], ["O", 0.0395, 0.2539, 0.8717], ["Zn", 0.1845, 0.3583, 0.6678], ["O", 0.3137, 0.8919, 0.9045], ["Zn", 0.7142, 0.929, 0.8917], ["O", 0.5626, 0.2836, 0.749], ["O", 0.3483, 0.3261, 0.6549], ["Zn", 0.7528, 0.2208, 0.8067], ["Zn", 0.9881, 0.6531, 0.6167], ["Zn", 0.3285, 0.3257, 0.6136], ["Zn", 0.3335, 0.8525, 0.9471], ["Zn", 0.4303, 0.966, 0.7964], ["O", 0.339, 0.6707, 0.9653], ["O", 0.3664, 0.1223, 0.8565], ["Zn", 0.5063, 0.1647, 0.9491], ["Zn", 0.3861, 0.9494, 0.6731], ["N", 0.1655, 0.8368, 0.9643], ["O", 0.0019, 0.0008, 0.5987], ["O", 0.8611, 0.3768, 0.9032], ["Zn", 0.1131, 0.7216, 0.8995], ["O", 0.2157, 0.5334, 0.6559], ["O", 0.1295, 0.4563, 0.7288], ["Zn", 0.8785, 0.7359, 0.7834], ["Zn", 0.2822, 0.3804, 0.8177], ["O", 0.6424, 0.1884, 0.6472], ["O", 0.5127, 0.0063, 0.5973], ["Zn", 0.9169, 0.7615, 0.7262], ["N", 0.1995, 0.1882, 0.8026], ["N", 0.1829, 0.5856, 0.9088], ["Zn", 0.9274, 0.3818, 0.738], ["Zn", 0.7088, 0.4317, 0.7767], ["Zn", 0.3744, 0.7379, 0.9018], ["O", 0.0057, 0.0033, 0.9668], ["O", 0.6571, 0.0576, 0.7189], ["Zn", 0.9856, 0.1701, 0.6166], ["O", 0.0275, 0.8769, 0.7582], ["Zn", 0.6742, 0.4447, 0.7234], ["Zn", 0.3138, 0.6468, 0.8221], ["O", 0.0277, 0.6889, 0.799], ["N", 0.1681, 0.4671, 0.8005], ["Zn", 0.8655, 0.1933, 0.8519], ["Zn", 0.9147, 0.7965, 0.8798], ["O", 0.5558, 0.6599, 0.6559], ["N", 0.8239, 0.6673, 0.9639], ["Zn", 0.6669, 0.1721, 0.7525], ["O", 0.8215, 0.1743, 0.598], ["O", 0.3367, 0.0288, 0.7694], ["N", 0.3423, 0.1639, 0.6006], ["O", 0.9027, 0.8367, 0.6548], ["N", 0.7547, 0.7879, 0.8033], ["Zn", 0.6552, 0.4995, 0.9522], ["O", 0.9057, 0.5117, 0.6449], ["Zn", 0.0567, 0.8126, 0.6715], ["Zn", 0.1627, 0.9931, 0.9449], ["Zn", 0.5122, 0.1806, 0.6174], ["Zn", 0.3439, 0.0869, 0.8966], ["Zn", 0.3385, 0.841, 0.6145], ["Zn", 0.1709, 0.8234, 0.7695], ["O", 0.9997, 0.4923, 0.5967], ["O", 0.8515, 0.0991, 0.8147], ["O", 0.6712, 0.3391, 0.597], ["Zn", 0.8158, 0.3428, 0.6219], ["Zn", 0.6742, 0.2057, 0.8952], ["N", 0.5005, 0.0005, 0.9651], ["Zn", 0.8549, 0.9117, 0.8342], ["O", 0.4326, 0.1223, 0.6954], ["Zn", 0.0287, 0.2353, 0.7932], ["N", 0.4777, 0.487, 0.9628], ["O", 0.4985, 0.5019, 0.5983], ["O", 0.9701, 0.1484, 0.7534], ["O", 0.7964, 0.3579, 0.708], ["Zn", 0.3869, 0.2442, 0.7797], ["O", 0.4318, 0.5576, 0.8345], ["O", 0.8344, 0.8835, 0.708], ["O", 0.0007, 0.5008, 0.9653], ["O", 0.8712, 0.3723, 0.837], ["Zn", 0.3227, 0.3157, 0.9447], ["Zn", 0.8364, 0.4795, 0.8656], ["Zn", 0.707, 0.9218, 0.789], ["O", 0.3428, 0.667, 0.5981], ["O", 0.5005, 0.5494, 0.9041], ["Zn", 0.3795, 0.1262, 0.7324], ["Zn", 0.0566, 0.1052, 0.8909], ["Zn", 0.1776, 0.6714, 0.714], ["Zn", 0.4004, 0.6961, 0.6677], ["O", 0.5618, 0.1407, 0.8193], ["Zn", 0.7312, 0.7369, 0.679], ["N", 0.8361, 0.3454, 0.7743], ["Zn", 0.9944, 0.6769, 0.9496], ["Zn", 0.5651, 0.6074, 0.867], ["Zn", 0.6554, 0.1873, 0.6869], ["O", 0.6708, 0.0645, 0.8704], ["Zn", 0.8142, 0.0241, 0.7287], ["O", 0.1152, 0.187, 0.689], ["O", 0.272, 0.2252, 0.7432], ["O", 0.6739, 0.8412, 0.5992], ["Zn", 0.1799, 0.994, 0.6158], ["Zn", 0.8384, 0.8331, 0.6174], ["Zn", 0.2125, 0.5471, 0.7646], ["O", 0.9989, 0.6789, 0.8642], ["O", 0.0278, 0.98, 0.8572], ["N", 0.1594, 0.8164, 0.6008], ["O", 0.7709, 0.5999, 0.7517], ["Zn", 0.5156, 0.6695, 0.6166], ["O", 0.5496, 0.4042, 0.8019], ["O", 0.6833, 0.5369, 0.6891], ["O", 0.2783, 0.7406, 0.7523], ["Zn", 0.8827, 0.5227, 0.6821], ["O", 0.4634, 0.8739, 0.6457], ["Zn", 0.6578, 0.9879, 0.9489], ["Zn", 0.6004, 0.6003, 0.8107], ["Zn", 0.5142, 0.6593, 0.9419], ["Zn", 0.1649, 0.5011, 0.617], ["Zn", 0.2821, 0.1511, 0.6766], ["Zn", 0.5361, 0.2926, 0.8373], ["Zn", 0.1113, 0.0747, 0.7664], ["Zn", 0.4752, 0.9982, 0.8513], ["O", 0.6732, 0.8278, 0.9662], ["Zn", 0.8514, 0.8377, 0.9432], ["O", 0.5826, 0.9689, 0.7707], ["N", 0.1579, 0.3298, 0.6012], ["O", 0.1577, 0.3314, 0.9641], ["O", 0.2125, 0.1509, 0.9173], ["Zn", 0.0622, 0.4115, 0.8913], ["O", 0.6414, 0.4565, 0.8625], ["Zn", 0.934, 0.0187, 0.6745]]}, "definitions": "The barrier for holes is the channel's valence edge less the insulator's, and that for electrons is the insulator's conduction edge less the channel's. By our own rule, the glass's valence edge passes over one filled level for every 20 anions, which in oxides usually puts it 0.2 to 0.7 eV under the highest, and with nitrogen can put it further. Its conduction edge passes over up to as many empty levels that are spread over fewer than ten atoms.", "run_times": ["r²SCAN and HSE06 on the channel's crystal (8 atoms): 8 s on 16 vCPUs (Intel Xeon).", "melt, quench and vibrations of the glass with PET-MAD, 6 runs (147 atoms): 2,649 to 4,424 s each on 4 vCPUs (AMD EPYC).", "r²SCAN relaxation of the glass in the DFT code, with no result: 371 s on 16 vCPUs (AMD EPYC).", "r²SCAN relaxation of the glass in the DFT code, 5 runs (147 atoms): 238 to 810 s each on 16 vCPUs (AMD EPYC, Intel Xeon).", "levels of the glass in the DFT code, once with HSE06 and twice with dielectric-dependent PBE0, 5 runs (147 atoms): 733 to 990 s each on 16 vCPUs (AMD EPYC).", "melt and quench of the insulator on the channel with PET-MAD, 10 runs (318 atoms): 708 to 2,526 s each on 16 vCPUs (AMD EPYC, Intel Xeon).", "r²SCAN relaxation of the stack in the DFT code, 10 runs (414 atoms): 269 to 983 s each on 16 vCPUs (AMD EPYC, Intel Xeon)."]}